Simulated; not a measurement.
{"property": "XPS core-level shifts at a defect", "host": "α-Al₂O₃", "formula": "Al2O3", "space_group": "R-3c", "defect": "Ga on a site of Al next to Hf on a site of Al", "symbol": "Ga_Al–Hf_Al(-1)", "charge": -1, "series": ["Core-level shifts of Hf in α-Al₂O₃", "Core-level shifts of Ga in α-Al₂O₃", "Core-level shifts of the host's atoms around a guest on a site of Al next to Hf on a site of Al in α-Al₂O₃"], "method": "Every value is calculated by DFT, and not measured, in the plane-wave PAW program VASP 6.6.1. The cell has 190 sites, on a lattice from r²SCAN in our DFT code, with one mean-value k-point, a cutoff of 410 eV, a finer grid for the density than usual and the PAW files Al_GW, Ga_d_GW, Hf_sv_GW and O. The start is the lowest state of this charge in an earlier search of many sites, shapes and spins, in r²SCAN and HSE06. Its relaxation is in the meta-GGA r²SCAN, as a closed shell. That state's bonds, charges and core levels are used to choose at most three atoms, within 5.5 Å of the defect. On that structure, r²SCAN, the screened hybrid HSE06 and the GGA PBEsol give each one's binding energy as the difference of two total energies (ΔSCF), without and with a whole core hole. Its electron leaves the cell, the valence electrons relax, and the atoms and the other core electrons are held. The hole has no spin, and there is no spin–orbit coupling. Such an energy holds a constant of the PAW file, so only its shift is given, from a reference in the same supercell. Our own code aligns each cell with the perfect one by its far atoms' core levels, and takes out the potential of a charged defect's images, as Kumagai and Oba's point charges (Phys. Rev. B 89, 195205) in the crystal's calculated static permittivity. Bader charges are from critic2, with the smooth valence density summed in the whole density's basins, so they can differ from all-electron ones. The warm-ups start from neutral atoms' density, which in a charged cell draws a harmless warning from VASP's mixer (BRMIX).", "definitions": "A positive shift is to a higher binding energy. It's that between two peaks of one sample, with one Fermi level, in the limit of few defects. A defect that moves the Fermi level also moves all the peaks together, which isn't counted. A charged defect's own potential is counted, with no screening by free carriers or by a nearby defect of the other sign. The initial-state part is from the Kohn–Sham core level in the ground state, and the screening part is the rest, which is negative where the electrons screen the hole better than at the reference. The final state is the one that an SCF with a closed shell reached, and there are no satellites, widths or intensities. Few atoms lie beside a dilute defect, so a shift doesn't show that its peak could be seen. A small v is a vacancy.", "lab_check": "This method missed its lab check, whose mark was a mean miss of 25%. On 36 shifts of a host's atom with one or two known bonds changed, r²SCAN's mean miss was 0.63 eV, or 56% of the measured shifts' mean size (59% in HSE06 and 52% in PBEsol). Of the 34 that were measured at 0.3 eV or more, it gave 33 the right sign and 1 almost no shift, but it gave the smaller shift of Si–H in silicon the wrong sign. All are lines of O, C, Si, Ge or As, so no metal's line was checked, and none was measured at a lone defect in a bulk crystal. They are of the same bond at a surface, at an interface or in a film, where its strain, screening and charge differ. Our shift was too large in 13 of the 14 where our defect was charged (mostly O–H), and too small in 15 of the 22 where it was neutral. On 6 shifts between two forms of a guest, mostly in heavily doped or implanted samples, r²SCAN's mean miss was 2.55 eV (89%), with every sign right. Most of that miss is from two shifts in SiO₂ between forms of opposite charge, which it made about 2.5 times too large.", "known_error": "In our tests in r²SCAN, a cell about twice as large moved 35 shifts at 16 charged defects by a mean 0.02 eV (1.5% of their mean size) and at most 0.08, and 12 shifts at 6 neutral ones by a mean 0.04 eV (6%) and at most 0.15, at a deep defect in silicon. A cutoff of 600 eV with harder PAW files for the light elements moved 20 shifts by a mean 0.01 eV (0.7%). Like atoms' core levels in the perfect cells differ by up to 0.04 eV, and mostly by under 0.01, so a shift of under 0.1 eV means little. Searching 61 defects again, with three times the random moves, found a lower state at 7 of their 183 stable charges (4%).", "notes": ["In our tests on a few gas molecules, this PAW file for Hf, with its frozen core, made Hf 4f shifts from the HfO₂ molecule's line about 0.3 eV (19%) larger than all-electron ΔSCF's in PySCF."], "lines": [{"line": "Hf 4f", "atom": "Hf1", "which": "the defect's own Hf", "neighbours_in_r²SCAN": "6 O at 2.03 to 2.17 Å and 1 Ga at 2.52 Å", "Bader_charge_in_r²SCAN_e": 2.34, "against": "the line of Hf_Al(+1) in the same crystal", "shift_eV": {"r²SCAN": -2.95, "HSE06": -3.03, "PBEsol": -2.69}, "agreement_between_methods": "The three methods agree on the sign. They span 0.34 eV, or 12% of their mean size.", "parts_in_r²SCAN_eV": {"initial_state": -2.47, "screening": -0.48}, "alignment_and_images_included_in_r²SCAN_eV": -0.67, "reference_sites_in_r²SCAN": [{"neighbours": "6 O at 1.97 to 2.12 Å", "Bader_charge_e": 2.61}]}, {"line": "Ga 2p", "atom": "Ga2", "which": "the defect's own Ga", "neighbours_in_r²SCAN": "3 O at 1.93 Å", "Bader_charge_in_r²SCAN_e": 1.02, "against": "the line of Ga_Al(0) in the same crystal", "shift_eV": {"r²SCAN": -2.16, "HSE06": -2.21, "PBEsol": -2.05}, "agreement_between_methods": "The three methods agree on the sign. They span 0.16 eV, or 7% of their mean size.", "parts_in_r²SCAN_eV": {"initial_state": -1.57, "screening": -0.59}, "alignment_and_images_included_in_r²SCAN_eV": -0.26, "reference_sites_in_r²SCAN": [{"neighbours": "6 O at 1.90 to 2.05 Å", "Bader_charge_e": 1.98}]}, {"line": "O 1s", "atom": "O6", "which": "the O whose bonds the defect changes most, or one of several such, which is on or near a site of its own, 2.0 Å from the nearest part of the defect", "neighbours_in_r²SCAN": "2 Al at 1.77 to 1.78 Å and 1 Hf at 2.03 Å", "Bader_charge_in_r²SCAN_e": -1.54, "against": "the line of O in the perfect crystal", "shift_eV": {"r²SCAN": -1.62, "HSE06": -1.61, "PBEsol": -1.53}, "agreement_between_methods": "The three methods agree on the sign. They span 0.09 eV, or 6% of their mean size.", "parts_in_r²SCAN_eV": {"initial_state": -1.29, "screening": -0.33}, "alignment_and_images_included_in_r²SCAN_eV": -0.24, "reference_sites_in_r²SCAN": [{"neighbours": "4 Al at 1.86 to 1.97 Å", "Bader_charge_e": -1.68}]}], "structure_in_r²SCAN": {"shape": "One Hf lies 0.37 Å from a 6-fold site of Al, with 6 O at 2.03 to 2.17 Å and 1 Ga at 2.52 Å. One Ga lies on a 6-fold site of Al, with 3 O at 1.93 Å. Those two atoms are 2.52 Å apart.", "largest_force_eV_per_Å": 0.02, "triplet_above_the_closed_shell_at_this_structure_and_k_point_eV": 2.57, "nearest_and_most_shifted_atoms": {"columns": "atom, x, y and z (Å from the defect's middle), Bader charge (e), and initial-state shift (eV; Al 2p, Ga 2p, Hf 4f and O 1s) from its own site in the perfect crystal, or for one of the defect's own atoms from its reference", "rows": ["Hf1 0.000 0.000 -1.259 +2.34 -2.47", "Ga2 0.000 0.000 1.260 +1.02 -1.57", "O3 1.800 -0.136 1.943 -1.59 -0.38", "O4 -1.018 -1.491 1.944 -1.59 -0.38", "O5 -0.782 1.627 1.944 -1.59 -0.38", "O6 -1.879 -0.050 -0.491 -1.54 -1.29", "O7 0.897 1.653 -0.491 -1.54 -1.29", "O8 0.983 -1.602 -0.490 -1.54 -1.29", "O9 -1.014 1.461 -2.497 -1.61 -0.62", "O10 -0.758 -1.609 -2.497 -1.61 -0.62", "O11 1.773 0.147 -2.497 -1.61 -0.63", "Al12 -2.506 1.439 -1.205 +2.52 -0.64", "Al13 0.007 -2.889 -1.205 +2.52 -0.64", "Al14 2.499 1.451 -1.205 +2.52 -0.64", "Al15 0.016 2.803 0.540 +2.52 -0.44", "Al16 2.420 -1.415 0.540 +2.52 -0.44"]}, "references": {"Ga_Al(0)": "One Ga lies on a 6-fold site of Al, with 6 O at 1.90 to 2.05 Å.", "Hf_Al(+1)": "One Hf lies on a 6-fold site of Al, with 6 O at 1.97 to 2.12 Å."}, "primitive_cell_Å": ["-4.7596 0.0000 0.0000", "2.3798 -4.1219 0.0000", "-2.3798 1.3740 4.3321"], "supercell_matrix": [[-2, -3, -1], [0, 2, -1], [3, 0, -1]], "nearest_image_Å": 12.7}, "run_times": ["r²SCAN relaxation in VASP, with core levels and a triplet's single point, 3 runs (190 atoms): 518 to 963 s each on 16 vCPUs (AMD EPYC, Intel Xeon).", "r²SCAN relaxation of the perfect cell in VASP, with core levels (190 atoms): 185 s on 16 vCPUs (Intel Xeon).", "r²SCAN single point in VASP, and its Bader charges in critic2, 4 runs (190 atoms): 417 to 488 s each on 16 vCPUs (AMD EPYC).", "r²SCAN single points without a core hole and with each, in VASP, from a semilocal warm-up, 4 runs (190 atoms): 357 to 794 s each on 16 vCPUs (AMD EPYC, Intel Xeon).", "HSE06 single point without a core hole, in VASP, from a semilocal warm-up, 4 runs (190 atoms): 898 to 1,261 s each on 16 vCPUs (AMD EPYC).", "HSE06 single point with a core hole, in VASP, from a semilocal warm-up, 6 runs (190 atoms): 961 to 1,859 s each on 16 vCPUs (AMD EPYC, Intel Xeon).", "PBEsol single points without a core hole and with each, in VASP, from a semilocal warm-up, 4 runs (190 atoms): 217 to 521 s each on 16 vCPUs (AMD EPYC, Intel Xeon).", "PBEsol single point without a core hole, in VASP, from a semilocal warm-up (190 atoms): 137 s on 16 vCPUs (AMD EPYC)."]}